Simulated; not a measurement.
{"formula": "Mo3Si", "space_group": "Pm-3n", "property": "the elastic constants, and the bulk, shear and Young's moduli, in HSE06+D3", "method": {"name": "small strains in HSE06, starting from the crystal as relaxed in HSE06+D3", "program": "dft", "run_in": "HSE06+D3", "as_run": ["The DFT code strained the relaxed crystal in HSE06+D3. Its stresses are corrected for a coarse k-mesh by runs of r²SCAN+rVV10. r²SCAN has next to no gap there, so that correction is rough."], "in_general": "The crystal is relaxed in HSE06, with D3 dispersion if its ground state is in HSE06+D3 or has layers, chains or molecules, and strained slightly along each independent direction, in its magnetic order. Each cell's atoms are relaxed on a coarse k-mesh, and r²SCAN's change of stress on a fine one corrects for that, except in magnetic, correlated or nearly gapless insulators. The moduli are Hill's means at 0 K. The DFT code relaxes the crystal and each strained cell's atoms, and gives the stresses. Our own scripts combine them and fit the constants.", "caveats": ["Those differ slightly, which adds to the error of any difference between the runs, and can by itself fail a check."]}, "caution": "Some of these results are doubtful; see the notes after them.", "structure": {"cell": {"a": 4.796}, "sites": [["Mo", "6c", 0.25, 0, 0.5], ["Si", "2a", 0, 0, 0]], "relaxed_in": "HSE06+D3", "starting_structure": "a measured one from the Crystallography Open Database"}, "values": {"bulk_modulus_in_HSE06+D3_in_GPa": 307, "shear_modulus_in_HSE06+D3_in_GPa": 167, "Young's_modulus_in_HSE06+D3_in_GPa": 424}, "notes_on_the_results": {"notes": ["The DFT code strained the relaxed crystal in HSE06+D3. Its stresses are corrected for a coarse k-mesh by runs of r²SCAN+rVV10. r²SCAN has next to no gap there, so that correction is rough.", "Elastic constants in GPa (atoms relaxed under strains of about 2%): C₁₁ = 590, C₁₂ = 166, C₄₄ = 142.", "A polycrystal, by Hill's mean: bulk modulus 307 GPa, shear modulus 167 GPa, Young's modulus 424 GPa, Poisson's ratio 0.27.", "With 256 k-points on the coarse mesh in place of 108, the bulk and shear moduli are 308 and 168 GPa, and single strains' stiffnesses move by up to 1%.", "Held at the hybrid's lattice and not its own, and with its atoms relaxed, r²SCAN+rVV10 gives a bulk modulus of 331 GPa and a shear modulus of 166 GPa."], "on_the_method": {"caveats": ["With 256 k-points on the coarse mesh in place of 108, the bulk and shear moduli are 308 and 168 GPa, and single strains' stiffnesses move by up to 1%."]}}, "run_times": {"this_calculation": ["r²SCAN+rVV10 relaxation in a fixed cell for the elastic constants, 3 runs (8 atoms, 14×14×14 k-mesh): from 11 s (1 step) to 79 s (4 steps) on 16 vCPUs, summing to 2.1 min.", "HSE06+D3 relaxation in a fixed cell for the elastic constants, 2 runs (8 atoms, 108 k-points, 3 steps): 41 to 44 s each on 16 vCPUs (AMD EPYC).", "r²SCAN+rVV10 single point for the elastic constants, 4 runs (8 atoms): from 6 s to 24 s (both of those: 108 k-points) on 4 vCPUs (Intel Xeon), summing to 46 s.", "r²SCAN+rVV10 single point for the elastic constants, 2 runs (8 atoms, 14×14×14 k-mesh): 16 to 27 s each on 16 vCPUs (AMD EPYC).", "HSE06+D3 single point for the elastic constants, 2 runs (8 atoms, 256 k-points): 65 to 73 s each on 16 vCPUs.", "Together these used 1.8 vCPU-hours."]}}